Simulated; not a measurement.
{"formula": "Co3Al", "space_group": "Pmmn", "property": "magnetic ground state among collinear orders", "method": {"name": "r²SCAN", "program": "dft", "known_error": "On metals of V to Ni other than oxides and halides in our tests, it told rightly whether a magnet has a net moment or is an antiferromagnet in 82 of 96, made strong magnets' net moments 14% too large on average, and gave moments to 13 of 22 that have no magnetic order. Its competing phases and elements may have used any of our builds. Put on one zero, their energies agreed within 0.13 meV per atom in nine of ten, but about one magnetic run in fifty ended in another state."}, "notes": ["The moments are spins alone, and a site's is that within a sphere whose radius is about 0.4 of its atom's shortest bond.", "A label such as Co1 counts that element's sites, in the structure's order.", "Moments that are too large can reverse the polarisation's sign, as they do in iron.", "r²SCAN puts the magnetic metals Cr, Fe and Co too low in energy beside many of their compounds, so one that has been made can seem unstable, most of all where that element is among its competing phases.", "In our tests r²SCAN made most magnetic metals' net moments too large, a few by over half. A weak moment can be several times too large, and even a large one may not be real."], "caution": "Some of these results are doubtful; see the notes after them.", "structure": {"origin_choice": 2, "cell": {"a": 4.167, "b": 4.927, "c": 4.401}, "sites": [["Co", "2a", 0.25, 0.25, 0.164], ["Co", "4e", 0.25, 0.0047, 0.6597], ["Al", "2b", 0.25, 0.75, 0.1598]], "relaxed_in": "r²SCAN", "starting_structure": "a calculated one from the Alexandria database"}, "values": {"magnetic_order": "ferromagnetic", "kind_of_order_is_decided_in_this_method": true, "net_moment_μB_per_formula_unit": 4.69, "magnetisation_T": 1.21, "site_moments_μB": {"Co1": 1.67, "Co2": 1.71, "Al": -0.08}, "spin_polarisation_at_fermi_level_percent": -50, "list_of_orders": [{"order": "parallel spins", "energy_meV_per_magnetic_atom": 0}, {"order": "spins opposed in none of the Co2–Co2 pairs at 2.42 Å, none of the Co1–Co2 pairs at 2.50 Å, 1/3 of the Co2–Co2 pairs at 2.51 Å, none of the Co1–Co2 pairs at 2.53 Å and half at 2.56 Å", "energy_meV_per_magnetic_atom": 87}, {"order": "spins opposed in none of the Co2–Co2 pairs at 2.42 Å, none of the Co1–Co2 pairs at 2.50 Å, none of the Co2–Co2 pairs at 2.51 Å, all of the Co1–Co2 pairs at 2.53 Å and none at 2.56 Å", "energy_meV_per_magnetic_atom": 103}, {"order": "spins opposed in all of the Co2–Co2 pairs at 2.42 Å, half of the Co1–Co2 pairs at 2.50 Å, 1/3 of the Co2–Co2 pairs at 2.51 Å, half of the Co1–Co2 pairs at 2.53 Å and half at 2.56 Å", "energy_meV_per_magnetic_atom": 181}]}, "ground_state": {"method": "r²SCAN", "program": "dft", "energy_above_hull_meV_per_atom": 132}, "notes_on_the_results": {"notes": ["By their coarse meshes of k-points, the list's energies can be several meV off.", "The polarisation is averaged over about 0.1 eV, and is negative since it favours the minority spin.", "Another structure of this formula, one built by analogy with a form of Fe₃Al, in space group Fm-3m, lies 88 meV per atom below the crystal.", "This is the lowest state found from 19 collinear starts. The list's distances and energies, per Co, are from rougher runs with fewer k-points, on the structure relaxed from parallel spins. With the two compared states relaxed and with the full k-points, the best other state of this shape lies 66 meV per Co higher. One opposed order ends in a cell of another shape, which differs from this one by a strain of up to 16%, and lies 42 meV per Co above this state. That isn't a coupling of the spins. The list leaves out further states, from +111 up."]}}